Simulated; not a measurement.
{"formula": "Ba5Sr6", "space_group": "Immm", "property": "relaxed structure and formation energy", "method": {"name": "r²SCAN", "program": "dft", "known_error": "On alloys and other crystals with few anions or none in our tests, it missed measured formation enthalpies by 0.05 eV per atom and volumes by 1.5% on average. Its competing phases and elements may have used any of our builds. Put on one zero, their energies agreed within 0.13 meV per atom in nine of ten, but about one magnetic run in fifty ended in another state."}, "notes": ["A learned potential took the relaxation's first steps, and DFT finished it. No distortion of lower symmetry was looked for, except any that an order of spins or orbitals brings, so the crystal may be unstable against one.", "The hull is built from a list of measured and predicted phases of these elements, in the same method. Most of those were relaxed by a learned potential and then loosely by DFT, which in a few left the potential's cell as it was.", "The states at the Fermi level are averaged over about 0.1 eV.", "A label such as Ba1 counts that element's sites, in the structure's order.", "The formation energy is relative to bcc Ba and fcc Sr (ferromagnetic in r²SCAN, unlike the real metal; the moments lower that metal by about 8 meV per Sr atom).", "Our list of phases has no other structure of this formula, so none was compared."], "caution": "Some of these results are doubtful; see the notes after them.", "values": {"formation_energy_eV_per_atom": 0.057, "energy_above_hull_meV_per_atom": 71, "cohesive_energy_eV_per_atom": 1.85, "band_gap_eV": 0.0, "states_at_fermi_level_per_eV_per_atom": 0.82, "unenhanced_sommerfeld_coefficient_mJ_per_K2_per_mol_of_atoms": 1.93, "density_g_per_cm3": 2.9, "volume_Å3_per_atom": 63.03, "magnetic_order": "ferrimagnetic", "kind_of_order_is_decided_in_this_method": false, "net_moment_μB_per_formula_unit": 0.16, "dimensions_of_bonding": 3, "is_polar": false, "nearest_neighbours_Å": {"Sr–Sr": 4.03, "Ba–Sr": 4.08}, "neighbours": {"Ba1": "8 Sr (4 at 4.08 and 4 at 4.80 Å) and 4 Ba at 4.47 Å", "Ba2": "8 Sr (4 at 4.31, 2 at 4.42 and 2 at 4.44 Å) and 2 Ba at 4.35 Å", "Ba3": "8 Sr (2 at 4.33, 2 at 4.60 and 4 at 4.79 Å) and 4 Ba (2 at 4.35 and 2 at 4.47 Å)", "Sr1": "5 Sr (1 at 4.03 and 4 at 4.25 Å) and 6 Ba (2 at 4.33, 2 at 4.44 and 2 at 4.80 Å)", "Sr2": "7 Ba at 4.08 to 4.79 Å and 3 Sr (1 at 4.09 and 2 at 4.25 Å)"}, "lowest_mixture_of_other_formulas": [{"formula": "BaSr17", "space_group": "C2/m", "share_of_atoms": 0.508, "formation_energy_eV_per_atom": -0.006, "structure_is_by_analogy": true}, {"formula": "Ba13Sr2", "space_group": "P-1", "share_of_atoms": 0.492, "formation_energy_eV_per_atom": -0.022, "structure_is_from": "Alexandria"}], "energy_above_that_mixture_meV_per_atom": 71}, "structure": {"cell": {"a": 6.96, "b": 10.643, "c": 18.72}, "sites": [["Ba", "2a", 0, 0, 0], ["Ba", "4i", 0, 0, 0.2885], ["Ba", "4j", 0.5, 0, 0.1494], ["Sr", "4h", 0, 0.1896, 0.5], ["Sr", "8l", 0, 0.3079, 0.1302]], "relaxed_in": "r²SCAN", "before_relaxation": {"source": "a calculated one from the Alexandria database", "space_group": "Immm", "cell": {"a": 6.945, "b": 10.714, "c": 17.751}, "sites": [["Ba", "2a", 0, 0, 0], ["Ba", "4i", 0, 0, 0.287], ["Ba", "4j", 0.5, 0, 0.1475], ["Sr", "4h", 0, 0.192, 0.5], ["Sr", "8l", 0, 0.3066, 0.1353]]}}, "notes_on_the_results": {"notes": ["A rougher run with slight opposed spins ended close enough in energy to parallel spins that those may not be the lowest, so the kind of order isn't decided.", "DFT often gives a metal weak moments that the real one lacks, so this one's may not be real."]}, "run_times": {"relaxation_and_ground_state": ["The learned potential PET-MAD, first guess at the structure, which DFT may not use (11 atoms): 13 s on 4 vCPUs (Intel Xeon).", "r²SCAN single point, 5 runs (11 atoms): from 15 s (48 k-points, light settings) to 3.3 min (48 k-points, spin-polarised, light settings) on 4 vCPUs, summing to 5.6 min.", "r²SCAN single point, 6 runs (spin-polarised, light settings): from 17 s (11 atoms, 64 k-points) to 61 s (22 atoms, 32 k-points) on 16 vCPUs (AMD EPYC), summing to 4.6 min.", "r²SCAN relaxation, 6 runs: from 10 s (11 atoms, 135 k-points, 2 steps) to 1.9 min (22 atoms, 30 k-points, spin-polarised, 7 steps) on 16 vCPUs (AMD EPYC), summing to 4.9 min.", "r²SCAN single point with band energies (11 atoms, 135 k-points, bands at 79 k-points, spin-polarised): 57 s on 16 vCPUs (AMD EPYC).", "Together these used 3.2 vCPU-hours."]}}